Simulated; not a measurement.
{"formula": "SrAs3", "space_group": "C2/m", "property": "orbital make-up of the electronic states", "method": {"name": "r²SCAN+rVV10, with Löwdin's projections of the states", "program": "our DFT code", "known_error": "In our tests on 61 crystals, our DFT code and VASP agreed within 0.05 eV on a centre and 1 point on a share nine times in ten, but another choice of orbitals often changes a share by 10 to 60% of itself, and typically moves a centre by 0.1 eV, or by 0.3 for an early metal's d and 0.7 for a metal's p."}, "notes": ["Our DFT code projects the states on free atoms' orbitals, made orthogonal by Löwdin's method, and our own script averages over energy, so counts and shares are approximate.", "A shell's centre is the mean energy of the middle 80% of its filled states, over all its element's atoms, and its marks are the means around their 10% and 90% points. Its count includes its share of the bonds, so a formally empty shell has one too.", "Energies are from the Fermi level, and states are counted down to −17 eV. A shell may have gaps between its marks, so its centre is a mean and needn't be a level. Weight in a distant band can pull a mark far out, and the centre too.", "Densities of states are of both spins, and are converged to about 5%, except beside narrow peaks and in dips. Those at the Fermi level are averaged over about 0.1 eV, so beside a steep edge they take in its tail.", "The rest of the states lies in shells that aren't named, such as most elements' outer s, or in no orbital, as between the atoms. Most metals' empty p shells aren't projected on, so their neighbours' counts and shares take in part of that weight.", "The empty d shell of Sr is projected on for the shares, and not for the counts.", "The d shell of Sr is wide enough to take in part of the neighbours' states, so its weight at the Fermi level can be too high."], "structure": {"cell": {"a": 9.608, "b": 7.676, "c": 5.879, "beta": 112.75}, "sites": [["Sr", "4i", 0.1633, 0, 0.3347], ["As", "4i", 0.4962, 0, 0.7873], ["As", "8j", 0.1387, 0.2325, 0.8058]], "relaxed_in": "r²SCAN+rVV10", "starting_structure": "a calculated one from the Materials Project"}, "values": {"filled_shells": {"As 4s": {"electrons_per_atom": 1.7, "centre_eV": -11.28, "lower_mark_eV": -14.2, "upper_mark_eV": -6.2}, "As 4p": {"electrons_per_atom": 3.7, "centre_eV": -3.53, "lower_mark_eV": -8.1, "upper_mark_eV": -1.3}}, "states_at_the_fermi_level_per_eV_per_atom": 0.059, "mean_states_per_eV_per_atom_in_ranges_from_the_fermi_level": {"−1.5 to 0 eV": 0.29, "−0.3 to 0 eV": 0.063, "0 to 0.3 eV": 0.063, "0 to 1.5 eV": 0.38}, "shares_at_the_fermi_level_percent": {"As 4p": 77, "Sr 4d": 11, "As 4s": 7, "the rest": 4}, "states_at_the_fermi_level_per_eV_per_atom_of_its_element": {"Sr 4d": 0.027, "As 4s": 0.006, "As 4p": 0.061}}, "ground_state": {"method": "r²SCAN+rVV10", "program": "our DFT code", "energy_above_hull_meV_per_atom": 0, "magnetic_order": "none"}, "notes_on_the_results": {"notes": ["Within 1.5 eV of the Fermi level the density of states, per eV and atom and averaged over about 0.1 eV, is highest (0.81) at −1.45 eV. It stays above half of that from −1.58 to −1.02 eV. Within 1.5 eV of the Fermi level it is lowest (0.047) at +0.05 eV."]}, "run_times": {"this_property": ["Our DFT code, r²SCAN+rVV10 single point with density of states, 2 runs (8 atoms, 252 k-points, 12×12×12 k-mesh for the density of states): 37 to 38 s each on 16 vCPUs.", "Of these, the runs added for the analysis of the shells used 9.9 vCPU-minutes.", "Of these, the runs added for the analysis of the Fermi level used 10 vCPU-minutes."]}}